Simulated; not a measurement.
{"formula": "Cd2P2O7·2H2O", "space_group": "P-1", "property": "spin–orbit splittings at the band edges", "method": {"name": "r²SCAN with spin–orbit coupling", "program": "dft", "known_error": "In our tests on 11 semiconductors with no atom heavier than tellurium, r²SCAN's split-off energies were typically 5% under the measured ones (in Carrier and Wei, arXiv:cond-mat/0403409), while its gaps are usually too narrow, and its spin splittings have had only one test against measurement (Sakano et al., arXiv:1205.3005)."}, "notes": ["The bands, and so the gap, were made self-consistent with spin–orbit coupling, with no atom moved.", "The crystal has an inversion, which with time reversal keeps every level twofold, so no band's spins are split.", "Coordinates of k are in the reciprocal axes of the conventional cell.", "The remaining notes are on the crystal's structure and ground state.", "The gap in r²SCAN is typically 20 to 30% too narrow, by our tests."], "values": {"r²SCAN_gap_without_the_coupling_eV": 4.09, "r²SCAN_gap_with_the_coupling_eV": 4.09, "valence_top_at": "zone-boundary point k = (0.5, 0.5, 0.5)", "conduction_bottom_at": "Γ", "valence_spin_splitting_meV": 0, "valence_spin_splitting_coefficient_α_eV_Å": 0, "conduction_spin_splitting_meV": 0, "conduction_spin_splitting_coefficient_α_eV_Å": 0}, "structure": {"cell": {"a": 6.591, "b": 7.322, "c": 8.018, "alpha": 84.87, "beta": 76.38, "gamma": 72.57}, "sites": [["Cd", "2i", 0.1967, 0.2415, 0.0144], ["Cd", "2i", 0.2477, 0.6367, 0.2519], ["H", "2i", 0.1577, 0.2786, 0.5192], ["H", "2i", 0.1745, 0.0479, 0.356], ["H", "2i", 0.178, 0.101, 0.6428], ["H", "2i", 0.4078, 0.9794, 0.243], ["P", "2i", 0.2335, 0.5167, 0.6851], ["P", "2i", 0.3261, 0.7943, 0.8561], ["O", "2i", 0.0021, 0.5327, 0.7888], ["O", "2i", 0.091, 0.1747, 0.5622], ["O", "2i", 0.1471, 0.7647, 0.007], ["O", "2i", 0.2548, 0.9919, 0.2441], ["O", "2i", 0.2618, 0.4756, 0.4991], ["O", "2i", 0.2736, 0.724, 0.6896], ["O", "2i", 0.3145, 0.0045, 0.8163], ["O", "2i", 0.3949, 0.3717, 0.7753], ["O", "2i", 0.448, 0.3236, 0.1259]], "relaxed_in": "r²SCAN", "starting_structure": "a guess, made by putting other elements into another crystal's structure, and relaxing or resizing it with learned potentials"}, "ground_state": {"method": "r²SCAN", "program": "dft", "energy_above_hull_meV_per_atom": 0, "magnetic_order": "none"}, "notes_on_the_results": {"notes": ["Without the coupling, neither edge is a threefold level that lies clear of the other bands, so no split-off energy is given."]}, "run_times": {"this_property": ["r²SCAN+SOC single point with band energies (34 atoms, 36 k-points, with a search for the band edges over many further k-points): 37 s on 16 vCPUs (Intel Xeon)."]}}